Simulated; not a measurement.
{"formula": "TbNiAl4", "space_group": "Cmcm", "property": "plasma frequency and Fermi velocity", "method": {"name": "r²SCAN", "program": "Our DFT code and BoltzTraP2 26.3.1", "known_error": "In our tests on 28 metals, its plasma frequencies missed the measured ones by 13% in the median and were mostly too high, most of all in the magnets Fe and FeSn, at 1.7 and 2.6 times the measured."}, "notes": ["BoltzTraP2 interpolated the bands from 1224 irreducible k-points. The sums over the Fermi surface are at 300 K, without spin–orbit coupling. The plasma frequency is Drude's, unscreened. All electrons are taken to have one mean free path λ, which isn't calculated. Correlations that make electrons heavier are left out.", "The remaining notes are on the crystal's structure and ground state.", "Tb is calculated as trivalent, with its 4f electrons held in the core, so their moment and levels are left out. Its PAW file is pslibrary's, regenerated with an added f projector that was set by agreement with VASP."], "values": {"plasma_frequency_eV": 4.38, "rms_fermi_velocity_1e5_m_per_s": 6.13, "resistivity_times_mean_free_path_1e-16_ohm_m2": 16.8, "lowest_plasma_frequency_eV": 3.01, "highest_plasma_frequency_eV": 5.13, "resistivity_times_mean_free_path_along_best_axis_1e-16_ohm_m2": 12.4, "resistivity_times_mean_free_path_along_worst_axis_1e-16_ohm_m2": 31.9}, "structure": {"cell": {"a": 4.047, "b": 15.391, "c": 6.573}, "sites": [["Tb", "4c", 0, 0.3828, 0.25], ["Ni", "4c", 0, 0.7263, 0.25], ["Al", "4a", 0, 0, 0], ["Al", "4c", 0, 0.5774, 0.25], ["Al", "8f", 0, 0.1898, 0.0532]], "relaxed_in": "r²SCAN", "starting_structure": "a calculated one from the Materials Project"}, "ground_state": {"method": "r²SCAN", "program": "our DFT code", "energy_above_hull_meV_per_atom": 0, "magnetic_order_without_4f_moments": "none"}, "notes_on_the_results": {"notes": ["The plasma frequency is 5.13 eV along a, 4.73 along c and 3.01 along b, with a root mean square of 4.38.", "The resistivity times λ is 12.4 × 10⁻¹⁶ Ω m² along a, 14.9 along c and 31.9 along b, with a harmonic mean of 16.8."]}, "run_times": {"this_property": ["Our DFT code, r²SCAN single point with band energies, 7 runs (12 atoms, 240 k-points): from 8 s (bands at 80 k-points) to 24 s (bands at 1,224 k-points) on 16 vCPUs (AMD EPYC), summing to 94 s.", "BoltzTraP2, band interpolation and Boltzmann transport, 4 runs (12 atoms, 7 bands): from 6 s (80 irreducible k-points) to 11 s (1,224 irreducible k-points) on 4 vCPUs (Intel Xeon), summing to 30 s.", "Together these used 27 vCPU-minutes."]}}